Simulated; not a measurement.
{"material": "amorphous Al₇₂Sr₁₅B₁₃ oxide", "family": "silicate glasses and oxynitrides", "design": {"base": "Al", "second": "Sr", "second_percent": 15, "third": "B", "third_percent": 13, "fourth": null, "fourth_percent": 0, "nitrogen": 0}, "nominal_atomic_percent": {"Al": 29.69, "B": 5.36, "O": 58.76, "Sr": 6.19}, "method": "One cell of this glass, which learned potentials quenched from the melt and DFT then relaxed. One cell's values scatter about the glass's. Springs kept the hot anions from pairing. So fast a quench leaves more disorder than a real glass has, and the composition may really crystallise or unmix. VASP then calculated the cells in r²SCAN+rVV10 at one k-point, without spin. A cell counts as relaxed if no force is over 0.15 eV/Å. A learned potential proposes how the ions follow a strain or a field, and directions in which it slides are pinned. That can leave one cell's modulus a fifth too high. The moduli are Voigt's averages, an upper bound. Neighbours are counted within 1.32 times the cation's usual distance to its three nearest anions, and their means are over the cations. The mean bond length averages each kind of bond's median. The formation energy is from the elements' crystals and molecules, whose runs had their own cutoff and k-meshes, with no correction. The electrons' responses are plain r²SCAN's. The spectrum is of independent electrons on a finer mesh, with the empty bands raised by HSE06's shift. Tauc's line is fitted where α is 30,000 to 200,000 per cm, and no gap is given where it ends well below the cells' lowest transitions. The index is at 633 nm, from ε∞ in a finite field, with that spectrum's dispersion.", "check_against_measurements": {"summary": "Against measurements on dense films and bulk glasses of oxides and oxynitrides, this method's mean error, and its root-mean-square error in a change, were: density 1% low and 5% (45 cases); Young's modulus 18% low and 21% (29 cases); index 1% high and 3% (34 cases); dielectric constant κ 3% low and 37% (76 cases); Tauc gap 13% low and 23% (31 cases, and 1 with no value). Over amorphous materials of all sorts, they were 1% high and 2% for 50 bond lengths, and 1% high and 13% for 53 coordination numbers. No formation energy or thermal conductivity was compared.", "properties": {"density": {"bar": "met", "least_change_taken_as_resolved": "12%"}, "Young's modulus": {"bar": "missed, with an error in a change of 21% (23% among films), against a bar of 11% and 64% for predicting no change", "least_change_taken_as_resolved": "26%"}, "refractive index": {"bar": "missed, with an error in a change of 4.1% among films, against a bar of 3.5% and 19% for predicting no change", "least_change_taken_as_resolved": "7%"}, "dielectric constant κ": {"bar": "missed, with an error in a change of 37% (45% among films), against a bar of 15% and 90% for predicting no change", "least_change_taken_as_resolved": "45%"}, "Tauc gap": {"bar": "missed, with an error in a change of 23%, against a bar of 9% and 39% for predicting no change", "least_change_taken_as_resolved": "26%"}, "mean bond length": {"bar": "missed, with an error in a change of 2.7% among films, against a bar of 2% and 22% for predicting no change", "least_change_taken_as_resolved": "4%"}, "mean coordination number": {"bar": "missed, with an error in a change of 13% (15% among films), against a bar of 10% and 69% for predicting no change", "least_change_taken_as_resolved": "17%"}}}, "atoms_in_the_cell": {"Al": 29, "B": 5, "O": 57, "Sr": 6}, "density_g_per_cm3": 3.077, "youngs_modulus_gpa": 82.095, "mean_coordination": 4.4, "mean_bond_length_angstrom": 1.924, "formation_energy_ev_per_atom": -3.146, "bulk_modulus_gpa": 61.604, "shear_modulus_gpa": 32.121, "failures": [], "structure_from_the_learned_potential": {"cubic_cell_side_angstrom": 10.708, "positions_angstrom": {"Al": [[5.485, 4.631, 0.812], [3.2, 5.166, 9.157], [1.431, 6.731, 7.333], [2.833, 4.364, 6.295], [7.756, 2.407, 3.707], [7.651, 9.326, 3.424], [6.473, 9.265, 5.748], [4.877, 8.176, 2.538], [3.477, 0.385, 3.008], [5.218, 6.956, 10.481], [9.328, 0.316, 5.313], [0.55, 8.782, 5.489], [2.383, 3.948, 1.083], [5.53, 1.111, 5.448], [3.1, 1.073, 0.186], [8.533, 7.042, 5.56], [2.769, 8.768, 1.248], [5.856, 3.875, 6.102], [7.191, 0.301, 7.691], [9.065, 2.369, 8.693], [10.284, 8.94, 2.667], [0.713, 9.629, 10.381], [3.59, 2.091, 7.899], [7.573, 7.544, 1.311], [2.396, 1.419, 5.152], [0.964, 6.582, 0.176], [0.629, 0.539, 7.447], [5.238, 6.513, 5.191], [8.3, 3.03, 1.002]], "B": [[10.569, 4.706, 1.597], [7.552, 5.638, 7.766], [6.858, 8.78, 9.622], [9.704, 5.227, 8.531], [7.737, 5.012, 4.226]], "O": [[2.414, 10.072, 0.098], [7.196, 9.986, 9.109], [9.206, 1.927, 4.61], [6.851, 4.552, 7.412], [4.006, 4.244, 1.61], [0.751, 8.393, 3.826], [4.539, 6.919, 3.651], [7.851, 1.683, 2.125], [2.036, 5.159, 10.47], [10.035, 1.664, 7.34], [6.515, 2.518, 4.984], [5.689, 10.6, 6.812], [6.352, 6.277, 1.018], [6.478, 10.454, 4.368], [1.954, 2.311, 0.602], [3.531, 9.339, 2.756], [1.671, 7.481, 1.507], [10.259, 5.767, 0.809], [10.692, 9.877, 1.244], [0.322, 10.382, 8.887], [6.484, 8.774, 2.157], [6.571, 5.348, 4.897], [0.64, 7.963, 9.875], [1.84, 0.874, 3.551], [6.716, 3.514, 0.469], [9.253, 10.098, 3.721], [7.694, 4.11, 3.247], [7.797, 8.185, 10.416], [1.129, 4.562, 2.203], [10.691, 6.116, 8.206], [2.907, 6.623, 8.291], [7.433, 1.857, 8.278], [4.812, 2.434, 6.681], [5.235, 8.026, 6.098], [4.771, 5.36, 9.951], [9.943, 7.841, 6.092], [8.172, 10.201, 6.459], [2.977, 3.792, 8.028], [5.667, 8.18, 9.327], [1.75, 8.333, 6.656], [2.072, 3.099, 5.363], [0.263, 10.508, 5.839], [8.427, 5.676, 8.89], [4.229, 0.915, 1.518], [7.445, 8.125, 4.728], [4.4, 5.033, 5.871], [8.834, 7.977, 2.398], [3.996, 1.317, 9.398], [2.345, 1.016, 7.018], [9.722, 3.686, 1.773], [7.631, 6.813, 7.055], [9.88, 3.918, 8.318], [1.593, 5.57, 6.016], [9.042, 2.105, 10.416], [4.232, 7.863, 0.869], [4.018, 0.863, 4.633], [8.916, 5.533, 4.729]], "Sr": [[3.781, 8.986, 7.764], [2.109, 6.352, 3.611], [6.341, 1.158, 0.053], [10.393, 3.73, 5.856], [10.656, 1.457, 2.107], [9.397, 8.274, 8.426]]}}, "structure_relaxed_by_dft": {"cubic_cell_side_angstrom": 10.707, "positions_angstrom": {"Al": [[5.484, 4.619, 0.83], [3.197, 5.159, 9.164], [1.434, 6.735, 7.349], [2.834, 4.361, 6.297], [7.76, 2.403, 3.713], [7.656, 9.335, 3.412], [6.461, 9.272, 5.734], [4.89, 8.177, 2.534], [3.484, 0.389, 3.005], [5.217, 6.941, 10.48], [9.333, 0.314, 5.31], [0.561, 8.785, 5.49], [2.376, 3.94, 1.093], [5.53, 1.127, 5.444], [3.1, 1.069, 0.182], [8.527, 7.062, 5.559], [2.78, 8.764, 1.251], [5.851, 3.884, 6.104], [7.192, 0.301, 7.679], [9.065, 2.36, 8.693], [10.289, 8.94, 2.672], [0.714, 9.631, 10.38], [3.589, 2.09, 7.892], [7.586, 7.527, 1.314], [2.398, 1.423, 5.141], [0.971, 6.582, 0.177], [0.638, 0.543, 7.441], [5.233, 6.514, 5.186], [8.288, 3.004, 0.99]], "B": [[10.552, 4.706, 1.585], [7.536, 5.659, 7.772], [6.853, 8.761, 9.607], [9.695, 5.236, 8.544], [7.732, 5.013, 4.229]], "O": [[2.416, 10.07, 0.107], [7.184, 9.967, 9.082], [9.214, 1.928, 4.612], [6.831, 4.571, 7.421], [3.998, 4.239, 1.627], [0.766, 8.395, 3.826], [4.547, 6.914, 3.639], [7.847, 1.67, 2.132], [2.026, 5.146, 10.474], [10.043, 1.669, 7.342], [6.535, 2.526, 5.004], [5.688, 10.61, 6.798], [6.351, 6.265, 1.027], [6.482, 10.466, 4.356], [1.952, 2.306, 0.6], [3.545, 9.342, 2.757], [1.702, 7.46, 1.505], [10.253, 5.782, 0.807], [10.691, 9.873, 1.245], [0.332, 10.383, 8.883], [6.495, 8.773, 2.148], [6.56, 5.344, 4.895], [0.64, 7.966, 9.877], [1.846, 0.875, 3.538], [6.703, 3.49, 0.47], [9.259, 10.098, 3.722], [7.695, 4.105, 3.252], [7.789, 8.183, 10.418], [1.114, 4.552, 2.204], [10.687, 6.119, 8.205], [2.905, 6.629, 8.318], [7.436, 1.857, 8.264], [4.8, 2.444, 6.668], [5.224, 8.035, 6.084], [4.763, 5.338, 9.968], [9.942, 7.855, 6.086], [8.17, 10.199, 6.447], [2.974, 3.791, 8.032], [5.668, 8.146, 9.306], [1.751, 8.335, 6.667], [2.069, 3.102, 5.362], [0.267, 10.509, 5.838], [8.419, 5.706, 8.895], [4.232, 0.914, 1.511], [7.44, 8.135, 4.715], [4.395, 5.044, 5.88], [8.84, 7.977, 2.404], [3.993, 1.31, 9.392], [2.352, 1.016, 7.009], [9.701, 3.684, 1.746], [7.625, 6.833, 7.052], [9.85, 3.921, 8.333], [1.595, 5.573, 6.032], [9.033, 2.072, 10.411], [4.25, 7.878, 0.859], [4.024, 0.873, 4.624], [8.908, 5.542, 4.74]], "Sr": [[3.785, 8.991, 7.768], [2.116, 6.335, 3.619], [6.34, 1.123, 0.062], [10.391, 3.741, 5.874], [10.658, 1.456, 2.107], [9.398, 8.29, 8.425]]}}, "run_times": ["melt and quench on the learned potential PET-MAD-S 1.6 (with VASP's single points, to correct its pressure), 6 runs (97 to 102 atoms): 5,754 to 8,146 s each on 4 vCPUs (AMD EPYC).", "r²SCAN+rVV10 relaxation in VASP, 6 runs (97 to 102 atoms): 227 to 1,111 s each on 16 vCPUs (AMD EPYC, Intel Xeon).", "r²SCAN response to a field in VASP, 4 runs (97 to 102 atoms): 526 to 1,645 s each on 16 vCPUs (AMD EPYC, Intel Xeon).", "r²SCAN+rVV10 force constants in VASP, 4 runs (97 to 102 atoms): 552 to 1,318 s each on 16 vCPUs (AMD EPYC).", "r²SCAN+rVV10 elastic constants in VASP, 6 runs (97 to 102 atoms): 781 to 1,950 s each on 16 vCPUs (AMD EPYC, Intel Xeon).", "HSE06 levels in VASP, 4 runs (97 to 102 atoms): 88 to 175 s each on 16 vCPUs (AMD EPYC, Intel Xeon).", "r²SCAN optical spectrum in VASP, 4 runs (97 to 102 atoms): 530 to 826 s each on 16 vCPUs (AMD EPYC, Intel Xeon)."]}